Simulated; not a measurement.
{"formula": "Sc2ZrO", "space_group": "Cmmm", "property": "surface energy and work function", "of": {"face": "(0 1 0)", "termination": "Sc, with ZrO at 1.46 Å beneath it as cut"}, "method": {"name": "r²SCAN on a slab", "program": "dft", "known_error": "In our r²SCAN tests, work functions were 0.2 eV too low on average and up to 0.7 (37 faces of 16 crystals), and five elements' mean surface energies within 21% of measurement; compounds' are untested."}, "notes": ["The surface stress is rough: in our test on one face of a metal, it went from 0.8 to 1.9 N/m with the mesh and the thickness.", "The cut breaks 25.9 Sc–Zr (3.48 Å) and 12.9 Sc–Sc (2.92 Å) bonds per nm², for the two new faces together.", "The slab is bare and stoichiometric. A learned potential (PET-OMat) chose its cut and starting positions, from which r²SCAN relaxed it. A reconstruction may have been missed, and no other thickness was tried."], "values": {"surface_energy_J_per_m2": 1.87, "work_function_eV": 3.41, "tensile_surface_stress_averaged_over_directions_N_per_m": 0.5, "outer_atoms_move_out_from_slab_middle_A": {"Sc": -0.07}}, "structure": {"cell": {"a": 4.842, "b": 9.11, "c": 3.195}, "sites": [["Sc", "4i", 0, 0.1606, 0], ["Zr", "2c", 0.5, 0, 0.5], ["O", "2d", 0, 0, 0.5]], "relaxed_in": "r²SCAN", "starting_structure": "a calculated one, made by putting other elements into a structure from the Materials Project or the Crystallography Open Database and relaxing it with the learned potential PET-OMat", "slab": {"atoms": 12, "thickness_A": 13.7, "surface_cell": {"a": 3.19, "b": 4.84, "gamma": 90.0}}}, "ground_state": {"method": "r²SCAN", "program": "dft", "energy_above_hull_meV_per_atom": 40, "magnetic_order": "none"}, "notes_on_the_results": {"notes": ["The remaining notes are on the crystal's structure and ground state.", "Another structure of this formula, one from Alexandria in space group P6_3/mmc, lies 6 meV per atom below the crystal."]}, "run_times": {"this_property": ["The learned potential PET-OMat, first guess at the structure, which DFT may not use (4 atoms): 9 s on 4 vCPUs (Intel Xeon).", "The learned potential PET-OMat, screening and relaxations of candidate slabs, 3 runs (at most 112 atoms): from 32 s (1 face) to 96 s (13 faces) on 16 vCPUs, summing to 2.7 min.", "r²SCAN relaxation in a fixed cell, 4 runs (cell with vacuum): from 11 s (12 atoms, 96 k-points, 5 steps) to 35 s (32 atoms, 48 k-points, 6 steps) on 16 vCPUs (AMD EPYC), summing to 94 s.", "r²SCAN single point, 6 runs: from 15 s (4 atoms, 2,992 k-points) to 1.9 min (28 atoms, 102 k-points, cell with vacuum) on 4 vCPUs, summing to 6.2 min.", "r²SCAN single point, 2 runs (cell with vacuum): 11 s (12 atoms, 204 k-points) and 63 s (16 atoms, 187 k-points) on 16 vCPUs.", "Together these used 1.9 vCPU-hours.", "These runs were for 4 cuts of its faces together."]}}